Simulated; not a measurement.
{"formula": "Sc2HfCo2", "space_group": "C2/c", "property": "orbital make-up of the electronic states", "method": {"name": "r²SCAN, with Löwdin's projections of the states", "program": "our DFT code", "known_error": "In our tests on 61 crystals, our DFT code and VASP agreed within 0.05 eV on a centre and 1 point on a share nine times in ten, but another choice of orbitals often changes a share by 10 to 60% of itself, and typically moves a centre by 0.1 eV, or by 0.3 for an early metal's d and 0.7 for a metal's p."}, "notes": ["Our DFT code projects the states on free atoms' orbitals, made orthogonal by Löwdin's method, and our own script averages over energy, so counts and shares are approximate.", "A shell's centre is the mean energy of the middle 80% of its filled states, over all its element's atoms, and its marks are the means around their 10% and 90% points. Its count includes its share of the bonds, so a formally empty shell has one too.", "Energies are from the Fermi level, and states are counted down to −12 eV, or −17 for Sc 3d and Hf 5d. A shell may have gaps between its marks, so its centre is a mean and needn't be a level. Weight in a distant band can pull a mark far out, and the centre too.", "Densities of states are of both spins, and are converged to about 5%, except beside narrow peaks and in dips. Those at the Fermi level are averaged over about 0.1 eV, so beside a steep edge they take in its tail.", "The rest of the states lies in shells that aren't named, such as most elements' outer s, or in no orbital, as between the atoms. Most metals' empty p shells aren't projected on, so their neighbours' counts and shares take in part of that weight.", "The d shell of Sc is wide enough to take in part of the neighbours' states, so its weight in the filled states and at the Fermi level can be too high.", "These states are calculated without spin–orbit coupling, which would split Hf 5d.", "The remaining notes are on the crystal's structure and ground state.", "r²SCAN puts the magnetic metals Cr, Fe and Co too low in energy beside many of their compounds, so one that has been made can seem unstable, most of all where that element is among its competing phases."], "structure": {"cell": {"a": 9.373, "b": 5.215, "c": 7.387, "beta": 104.17}, "sites": [["Sc", "8f", 0.148, 0.1483, 0.1477], ["Hf", "4e", 0, 0.6342, 0.25], ["Co", "8f", 0.1445, 0.3456, 0.4986]], "relaxed_in": "r²SCAN", "starting_structure": "a calculated one from the Alexandria database"}, "values": {"filled_shells": {"Sc 3d": {"electrons_per_atom": 1.8, "centre_eV": -1.84, "lower_mark_eV": -3.4, "upper_mark_eV": -0.4}, "Hf 5d": {"electrons_per_atom": 3.3, "centre_eV": -2.04, "lower_mark_eV": -3.5, "upper_mark_eV": -0.4}, "Co 3d": {"electrons_per_atom": 7.9, "centre_eV": -1.89, "lower_mark_eV": -3.0, "upper_mark_eV": -0.9}}, "states_at_the_fermi_level_per_eV_per_atom": 0.74, "mean_states_per_eV_per_atom_in_ranges_from_the_fermi_level": {"−1.5 to 0 eV": 1.21, "−0.3 to 0 eV": 0.64, "0 to 0.3 eV": 0.91, "0 to 1.5 eV": 1.15}, "shares_at_the_fermi_level_percent": {"Sc 3d": 33, "Co 3d": 28, "Hf 5d": 23, "the rest": 15}, "states_at_the_fermi_level_per_eV_per_atom_of_its_element": {"Sc 3d": 0.62, "Hf 5d": 0.86, "Co 3d": 0.52}}, "ground_state": {"method": "r²SCAN", "program": "our DFT code", "energy_above_hull_meV_per_atom": 168, "magnetic_order": "none"}, "notes_on_the_results": {"notes": ["Within 1.5 eV of the Fermi level the density of states, per eV and atom and averaged over about 0.1 eV, is highest (2.34) at −1.40 eV. Within 1.5 eV of the Fermi level it is lowest (0.63) at −0.15 eV."]}, "run_times": {"this_property": ["Our DFT code, r²SCAN single point with density of states (10 atoms, 320 k-points, 2,025-point k-mesh for the density of states): 85 s on 16 vCPUs (Intel Xeon)."]}}